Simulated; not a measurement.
{"formula": "Rb3CrCl6", "space_group": "R-3c", "property": "effective masses", "method": {"name": "r²SCAN+U+rVV10 without spin–orbit coupling or phonons, as the bare bands' conductivity masses, averaged over each edge's carriers at 300 K", "program": "The DFT code and BoltzTraP2 26.3.1"}, "notes": ["A carrier's mass is the harmonic mean over directions.", "The distance to the next band is the least at one k-point, among the states within 0.1 eV of the edge.", "A density-of-states mass is that of one band with both spins which would hold as many carriers.", "The moments are held in their order, which a real crystal may have lost at 300 K. Another order, even of nearly the same energy, can halve or double a heavy mass.", "These masses can depend strongly on the U, and with the same U two codes differed by a quarter in one of our tests. Real carriers in such a crystal may hop as small polarons, which are left out.", "Coordinates of k are in the reciprocal axes of the conventional cell.", "The remaining notes are on the crystal's structure and ground state.", "In our tests on five chlorides and bromides, the gap in r²SCAN with a U was up to 1.5 eV too narrow.", "r²SCAN+U+rVV10 can choose the wrong magnetic order, or give one to a crystal that really has none."], "caution": "Some of these results are doubtful; see the notes after them.", "structure": {"cell": {"a": 12.003, "c": 14.737}, "sites": [["Rb", "18e", 0.3579, 0, 0.25], ["Cr", "6b", 0, 0, 0], ["Cl", "36f", 0.0166, 0.1683, 0.4059]], "relaxed_in": "r²SCAN+U+rVV10 (U = 1 eV on Cr)", "starting_structure": "a guess, made by putting other elements into another crystal's structure, and relaxing or resizing it with learned potentials"}, "values": {"electron_mass_mₑ": 10, "electron_masses_by_direction_mₑ": {"in the ab plane": 9.4, "along c": 12}, "electron_density_of_states_mass_mₑ": 8.3, "effective_density_of_conduction_states_at_300_K_per_cm3": 6e+20, "conduction_bottom_at": "Γ", "distance_to_the_next_conduction_band_of_its_spin_eV": 0.0, "distance_to_the_conduction_bottom_of_the_other_spin_eV": 1.31, "hole_mass_mₑ": 10, "hole_masses_by_direction_mₑ": {"in the ab plane": 11, "along c": 8.9}, "hole_density_of_states_mass_mₑ": 9.0, "effective_density_of_valence_states_at_300_K_per_cm3": 6.8e+20, "valence_top_at": "zone-boundary point k = (0, 0.5, 1)", "distance_to_the_next_valence_band_of_its_spin_eV": 0.0, "distance_to_the_valence_top_of_the_other_spin_eV": 0.06}, "ground_state": {"method": "r²SCAN+U+rVV10", "program": "dft", "energy_above_hull_meV_per_atom": 9, "magnetic_order": "ferromagnetic", "kind_of_order_is_decided_in_this_method": false}, "notes_on_the_results": {"notes": ["Two bands of one spin meet at the conduction bottom, to within 5 meV.", "The valence band comes within 0.02 eV of its top at Γ too.", "HSE06 puts a band edge in another valley, so the masses may differ from these.", "The remaining notes are on the crystal's structure and ground state.", "An estimate puts this formula's other structure higher. It rests on a stored DFT result in the DFT code's r²SCAN+U, shifted by a fit to the scale of the DFT code's r²SCAN+U+rVV10. Only the shift depends on a structure that a learned potential relaxed.", "The magnetic order is undecided, since the lowest states are too close to rank with confidence. The spins lie 7.4 Å or more apart and hardly couple, so they would be paramagnetic at all but the lowest temperatures.", "The gap depends on the order: in r²SCAN+U+rVV10 and on the same k-points, another state, with opposed spins and no net moment, has a gap that is 0.09 eV wider."], "on_the_method": {"known_error": "We have no test on magnets or on bands as narrow as its electrons' and holes', whose masses depend strongly on the functional and the U, and whose real carriers often hop as small polarons."}}, "run_times": {"this_property": ["r²SCAN+U+rVV10 single point with band energies, 6 runs (20 atoms, 128 k-points, spin-polarised): from 16 s (bands at 1 k-point) to 93 s (bands at 320 k-points) on 16 vCPUs (AMD EPYC), summing to 4.6 min.", "BoltzTraP2, band interpolation and Boltzmann transport (20 atoms, 26 bands, 261 irreducible k-points): 7 s on 4 vCPUs (AMD EPYC).", "Together these used 74 vCPU-minutes."]}}